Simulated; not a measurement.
{"formula": "MoGa", "space_group": "P4/nmm", "property": "electric field gradients and quadrupole couplings", "method": {"name": "r²SCAN", "program": "dft", "known_error": "In our tests on 74 crystals, 83 quadrupole couplings of various elements lay typically 10% from the measured ones, and within 25% four times in five, though small ones can be far off."}, "notes": ["The gradients are for atoms at rest. Vzz is the tensor's principal value of largest size. A coupling is the size of eQVzz/h, for the isotope's tabulated quadrupole moment Q (Stone, IAEA, INDC(NDS)-0833, 2021)."], "caution": "Some of these results are doubtful; see the notes after them.", "structure": {"origin_choice": 2, "cell": {"a": 3.278, "c": 5.673}, "sites": [["Mo", "2c", 0.25, 0.25, 0.117], ["Ga", "2c", 0.25, 0.25, 0.6209]], "relaxed_in": "r²SCAN", "starting_structure": "a calculated one from the Alexandria database"}, "values": {"sites": {"Mo": {"Vzz_1e21_V_per_m2": -2.06, "asymmetry": 0.0, "isotope": "95Mo", "quadrupole_coupling_size_MHz": 1.09, "highest_NQR_line_MHz": 0.328}, "Ga": {"Vzz_1e21_V_per_m2": -8.19, "asymmetry": 0.0, "Vzz_axis": "along c (towards a neighbouring Mo)", "isotope": "69Ga", "quadrupole_coupling_size_MHz": 33.9, "highest_NQR_line_MHz": 16.9}}}, "ground_state": {"method": "r²SCAN", "program": "dft", "energy_above_hull_meV_per_atom": 104, "magnetic_order": "none"}, "notes_on_the_results": {"notes": ["By Löwdin's projections, Ga's p orbital along the axis of Vzz holds 0.86 electrons, and the two across it 0.67 each on average. These counts move charge from anions to cations, so they compare only between sites with like neighbours, and to about 0.03 electron. In our tests an imbalance of under 0.2 electron followed the gradient poorly.", "At Mo, a coarser mesh of k-points may change the gradient by up to a quarter, or by 0.04 × 10²¹ V/m² where it is small."]}, "run_times": {"this_property": ["r²SCAN single point with electric field gradients (4 atoms, 16,128 k-points): 12 s on 16 vCPUs (AMD EPYC).", "r²SCAN single point with electric field gradients (4 atoms, 6,498 k-points): 16 s on 4 vCPUs (AMD EPYC).", "r²SCAN single point (4 atoms, 3,200 k-points): 16 s on 4 vCPUs (AMD EPYC).", "Together these used 5.3 vCPU-minutes."]}}